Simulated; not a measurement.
{"formula": "CaAlSiO4F", "space_group": "C2/c", "property": "point defect", "of": {"defect": "B on Si's site"}, "method": {"name": "r²SCAN supercell at one k-point, searched from several starting structures in PBEsol, corrected for its size, and set against HSE06's band edges", "program": "VASP 6.6.1, with our DFT code for the band edges and the permittivity, and pydefect 0.10.1 for the correction", "known_error": "Twenty-four acceptors' levels were 0.26 eV from measured ones on average, and mostly too deep; formation energies were 0.5 eV off for Schottky and Frenkel pairs, nearly all in halides, and a like calculation of neutral oxygen vacancies was 0.8 eV off."}, "notes": ["Charges from +1 to −1 were calculated, in a supercell of 80 atoms whose images lie 9.8 Å apart. There, at one mean-value k-point, away from Γ, VASP relaxed eight defect structures with PBEsol, and then, with r²SCAN, the best at each charge that the defect held. A relaxation stops, often at its first step in the second functional, once it is predicted to gain under 4 meV more in the first or 8 meV in the second, and that gain is counted. One that runs out of steps may have up to 50 meV left. The size correction (after Kumagai and Oba) uses a static permittivity of 7.2 to 12.4 by axis.", "Each charge's spin was chosen in PBEsol, at a k-point that splits degenerate levels, so a higher one may be the true one. Only the nearest neighbours are listed, so longer bonds may be left out. HSE06 often makes so wide a gap too narrow, by a few tenths of an eV or, in the widest, by over 2 eV, so levels may lie further from one edge or both than is given, and one just inside the true gap may be missed. The edges' error also passes into the formation energies of charged states, and of those with a shallow or localised carrier.", "The remaining notes are on the crystal's structure and ground state.", "The gap in r²SCAN is typically 20 to 30% too narrow, by our tests."], "caution": "Some of these results are doubtful; see the notes after them.", "structure": {"cell": {"a": 6.445, "b": 8.503, "c": 6.923, "beta": 114.81}, "sites": [["Ca", "4e", 0, 0.3356, 0.25], ["Al", "4a", 0, 0, 0], ["Si", "4e", 0, 0.6855, 0.25], ["O", "8f", 0.0981, 0.2054, 0.6113], ["O", "8f", 0.196, 0.4345, 0.9075], ["F", "4e", 0, 0.0676, 0.25]], "relaxed_in": "r²SCAN", "starting_structure": "a measured one from the Crystallography Open Database"}, "values": {"host_band_gap_eV": 7.27, "stable_charges": [0, -1], "further_charges_may_be_stable": true, "transition_levels": [{"charges": "0/-1", "above_valence_band_eV": 1.72, "below_conduction_band_eV": 5.55}], "formation_energy_with_fermi_level_at_valence_band_top_eV": {"0": 2.71, "-1": 4.43}, "formation_energy_with_fermi_level_in_mid_gap_eV": 0.79, "growth_for_these_energies": {"favours_the_defect": "most", "chemical_potentials_from_elements_at_0_K_eV": {"B": -4.96, "Si": -6.87}, "in_equilibrium_with": ["O₂ gas at 1000 K and 1 bar", "solid CaF₂ from the Materials Project", "solid Ca₃Al₂Si₃O₁₂ from the Materials Project", "solid Al₁₆Si₂B₆O₃₇ from OQMD", "solid CaSi₂B₂O₈ from the Materials Project"]}, "unpaired_electrons": {"0": 1, "-1": 0}, "capture_of_a_carrier": {"charge_before": 0, "captures": "electron", "zero_phonon_line_eV": 5.55, "relaxation_energy_eV": 1.48, "mean_phonon_energy_meV": 78, "huang_rhys_factor": 19.0, "classical_barrier_to_nonradiative_capture_eV": 2.8, "emission_peak_if_radiative_eV": 4.07, "emission_width_at_300_K_eV": 0.84}}, "ground_state": {"method": "r²SCAN", "program": "our DFT code", "energy_above_hull_meV_per_atom": 0, "magnetic_order": "none"}, "notes_on_the_results": {"notes": ["Aligned by the mean electrostatic potential, HSE06's valence-band top lies 0.85 eV below r²SCAN's, and its conduction-band bottom 0.23 eV above r²SCAN's, whose gap is 6.18 eV with the supercell's settings. Unless it is said below, a deep level stays put while those edges move, so its depth changes by that edge's shift.", "At a charge of −1, it has 4 O at 1.52 Å, where Si had 4 O at 1.64 Å. At a charge of 0, with one unpaired electron and 82% of the atoms' spin on two O, it has 4 O at 1.47 to 1.52 Å, where Si had 4 O at 1.64 Å. At a charge of +1, with two unpaired electrons and 80% of the atoms' spin on four O, it has 4 O at 1.48 Å, where Si had 4 O at 1.64 Å.", "At a charge of 0 the defect can capture an electron from the conduction-band bottom, which frees 5.55 eV. The atoms then move, by 2.3 amu^½ Å in mass-weighted distance, and give 1.48 eV to phonons, so the emission peaks at 4.07 eV. Of that relaxation, 0.54 eV is the correction for the cell's size, mostly for the ions' polarisation beyond it. The motion and its forces are only those within the cell. By the forces that set off that motion, the phonons' mean energy is 78 meV, and so the Huang–Rhys factor is 19. That makes the band 0.80 eV wide at half its height in the cold, and 0.84 eV at 300 K. The two states' parabolas cross 2.8 eV up, which is the classical barrier to capture without light. Any error in HSE06's gap passes into these energies. Stiff modes rule the phonons' mean energy, so the Huang–Rhys factor is a lower bound. In our tests in GaN, this method's emission peaks were 0.15 to 0.9 eV too low.", "At a charge of +1, but for the move of the valence-band top to HSE06's, holes are bound hardly more deeply than in the perfect crystal, if at all, and may lie on the host. So that charge isn't counted. Whether a charge more positive than 0 is stable isn't known, since that turns on an energy that this method can't give.", "These numbers aren't settled, and are only for information. With the Fermi level at the valence-band top, the formation energy came out at 1.85 eV at a charge of +1. Counted from the valence-band top, the runs put the level (+1/0) at 0.86 eV.", "F₂ and O₂ are taken as no richer than at 1000 K and 1 bar, and all else is at 0 K. With the Fermi level less than 2.84 eV below the conduction-band bottom its energy is below zero, so it would form until it had pushed the Fermi level back."]}, "run_times": {"this_property": ["Our DFT code, r²SCAN single point (16 atoms, 63 k-points): 8 s on 4 vCPUs (AMD EPYC).", "Our DFT code, HSE06 single point (16 atoms, 30 k-points): 19 s on 16 vCPUs (AMD EPYC).", "Our DFT code, r²SCAN single point with band energies (16 atoms, 135 k-points, bands at 4 k-points): 17 s on 4 vCPUs (AMD EPYC).", "Our DFT code, r²SCAN DFPT Γ-point phonons, permittivity and Born charges with their ground state (16 atoms, 63 k-points, further k-points of its own for the field's response): 32 s on 16 vCPUs (AMD EPYC).", "pydefect, finite-size charge corrections, 9 runs: 1 to 4 s each on 4 vCPUs, summing to 24 s.", "Its runs, timed or not, include those on the perfect crystal, and any on an element, but not those behind its hull of competing phases."]}}